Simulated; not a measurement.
{"formula": "HfVN", "space_group": "P4/nmm", "property": "band gap", "method": {"name": "HSE06, without phonons or spin–orbit coupling", "program": "dft", "known_error": "In our tests HSE06 closed several narrow gaps, of up to 0.3 eV, and an optical one of 0.75 eV. A zero can also be false where the real crystal has a lower symmetry."}, "notes": ["The calculation keeps the crystal's symmetry, so it could miss a gap that needs orbitals or charges to order, or atoms to pair."], "structure": {"origin_choice": 2, "cell": {"a": 3.189, "c": 7.308}, "sites": [["Hf", "2c", 0.25, 0.25, 0.163], ["V", "2c", 0.25, 0.25, 0.5716], ["N", "2c", 0.25, 0.25, 0.8553]], "relaxed_in": "r²SCAN", "starting_structure": "a guess, made by putting other elements into another crystal's structure, and relaxing or resizing it with learned potentials"}, "values": {"band_gap_eV": 0.0}, "ground_state": {"method": "r²SCAN", "program": "dft", "energy_above_hull_meV_per_atom": 0, "band_gap_eV": 0.0, "band_gap_with_spin_orbit_eV": 0.0, "magnetic_order": "none"}, "run_times": {"this_property": ["HSE06 single point with band energies (6 atoms, 216 k-points, bands at 8 k-points): 13 s on 16 vCPUs (AMD EPYC).", "HSE06 single point (6 atoms, 216 k-points): 8 s on 16 vCPUs (AMD EPYC).", "Together these used 5.6 vCPU-minutes."]}}